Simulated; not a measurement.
{"formula": "In2ZrI4Cl2", "space_group": "C2/m", "property": "one free layer's structure and bands, and the energy to peel it off the crystal", "method": {"name": "r²SCAN+rVV10, with HSE06 for the gap that is marked so", "program": "dft", "known_error": "In our tests its exfoliation energies lay within the wide scatter of measurements for three crystals and 35% under the one measurement for a fourth, the gaps of 11 monolayers were on average a fifth narrower than tunnelling spectra give on a substrate (which itself narrows them), and the ionisation energies of three dichalcogenides were within 0.15 eV of the usual values on a substrate, so that with the narrow gaps their affinities came out 0.4 to 0.6 eV too large, while wide-gap BN's ionisation energy was 1.5 eV too small. Those tests were all without HSE06."}, "notes": ["Energies are for each Å² that the layer has in the crystal.", "Here k is in the reciprocal vectors of the layer's cell.", "The layer's other figures leave out spin–orbit coupling.", "The layer was relaxed with about 14 Å of vacuum between its images, keeping its symmetry, and wasn't tested for distortions or unstable vibrations. Its cell is converged to about 0.3% by its stress, with any steps made between relaxations in fixed cells.", "The space group and the ground state are the bulk crystal's, as are the sizes of the errors in the later notes, though their warnings about the method hold for the layer too.", "The remaining notes are on the crystal's structure and ground state.", "The gap of a halide in r²SCAN+rVV10 is typically 25 to 35% too narrow, by our tests."], "caution": "Some of these results are doubtful; see the notes after them.", "values": {"exfoliation_energy_meV_per_Å2": null, "exfoliation_energy_without_relaxing_the_layer_meV_per_Å2": 16.1, "layer_band_gap_eV": null, "layer_spacing_in_the_crystal_Å": 6.24, "shortest_contact_between_layers_Å": 3.55}, "structure": {"free_layer": {"layer_group_in_its_standard_setting": "c2/m11", "cell": {"a": 7.533, "b": 7.533, "gamma": 113.79}, "columns": ["element", "x", "y", "height_Å"], "atoms": [["In", 0.1702, 0.8298, -0.741], ["In", 0.8298, 0.1702, 0.741], ["Zr", 0.5, 0.5, 0.0], ["I", 0.1601, 0.3478, -1.667], ["I", 0.6522, 0.8398, -1.667], ["I", 0.3478, 0.1601, 1.667], ["I", 0.8398, 0.6522, 1.667], ["Cl", 0.6585, 0.3415, -1.399], ["Cl", 0.3415, 0.6585, 1.399]], "relaxed_in": "r²SCAN+rVV10"}, "bulk_crystal": {"cell": {"a": 12.522, "b": 8.043, "c": 6.285, "beta": 96.97}, "sites": [["In", "4i", 0.3274, 0, 0.7689], ["Zr", "2a", 0, 0, 0], ["I", "8j", 0.1085, 0.2542, 0.784], ["Cl", "4i", 0.1464, 0, 0.2891]], "relaxed_in": "r²SCAN+rVV10", "starting_structure": "a calculated one from the Alexandria database"}}, "ground_state": {"method": "r²SCAN+rVV10", "program": "dft", "energy_above_hull_meV_per_atom": 28, "magnetic_order": "none"}, "notes_on_the_results": {"notes": ["As the free layer relaxes it breaks or forms bonds (Cl–In goes from 4.20 to 3.04 Å), so it's no longer the crystal's layer. So the relaxed layer's figures are unreliable, and none is given as a value. Its structure is given as its runs left it.", "The layer changes its shape when it's freed, with atoms moving by up to 0.7 Å.", "Where the edges lie is less sure than the gap, since other valleys may come close.", "In HSE06, by the DFT code, at the same positions and without spin–orbit coupling, the layer's gap is 2.30 eV, indirect by 0.17 eV. The crystal's gap in HSE06 is 2.23 eV.", "In the DFT code's r²SCAN+rVV10, the layer's gap is 1.73 eV with spin–orbit coupling and 1.82 eV without.", "The shortest contact between the crystal's layers is In–Cl, which may be partly a chemical bond, unlike those in the van der Waals crystals of our tests.", "The remaining notes are on the crystal's structure and ground state.", "The crystal's relaxation moved far from the starting structure."]}, "run_times": {"this_property": ["r²SCAN+rVV10 single point, 11 runs (9 atoms): from 7 s (45 k-points) to 16 s (9 k-points, cell with vacuum) on 4 vCPUs (Intel Xeon), summing to 2.2 min.", "r²SCAN+rVV10 relaxation in a fixed cell, 6 runs (9 atoms, 9 k-points, cell with vacuum): from 18 s (4 steps) to 53 s (10 steps) on 4 vCPUs (Intel Xeon), summing to 3.4 min.", "r²SCAN+rVV10 relaxation in a fixed cell (9 atoms, 9 k-points, cell with vacuum, 4 steps): 18 s on 16 vCPUs (Intel Xeon).", "r²SCAN+rVV10 single point with band energies, 4 runs (9 atoms, 9 k-points, cell with vacuum): from 8 s to 22 s (both of those: bands at 41 k-points) on 16 vCPUs, summing to 70 s.", "HSE06 single point with band energies (9 atoms, 9 k-points, bands at 2 k-points, cell with vacuum): 21 s on 32 vCPUs (Intel Xeon).", "HSE06 single point with band energies (9 atoms, 36 k-points, bands at 4 k-points): 18 s on 16 vCPUs (AMD EPYC).", "r²SCAN+rVV10+SOC single point with band energies (9 atoms, 9 k-points, bands at 12 k-points, cell with vacuum): 18 s on 16 vCPUs (AMD EPYC).", "Together these used 67 vCPU-minutes."]}}